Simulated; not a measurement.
{"formula": "Mg2SbS", "space_group": "R-3m", "property": "optical response and colour of a metal", "method": {"name": "r²SCAN", "program": "dft", "known_error": "In our tests on 21 metals, its reflectance near 633 nm missed the measured one by 4 percentage points in the median, but by 19 to 28 in copper, TiN and AuAl₂, and in an earlier test by 38 in VN."}, "notes": ["The spectrum is that of independent particles, without local fields or spin–orbit coupling. The free electrons' damping isn't calculated, but taken as 0.1 eV. The transitions between bands are smeared by 0.1 eV, and their lifetimes, which would smooth peaks and dips, are left out.", "The lowest plasmon is taken as the first energy at which ε₁ rises through zero with an ε₂ under 2, or under 5 if that zero is sharp. The strongest peak of energy loss can lie far higher. Over 8 eV ε₁ often grazes zero, so the plasmon can be many eV wide, and another zero could have counted. Its energy hasn't been tested against measurement."], "structure": {"cell": {"a": 3.742, "c": 21}, "sites": [["Mg", "6c", 0, 0, 0.2372], ["Sb", "3a", 0, 0, 0], ["S", "3b", 0, 0, 0.5]], "relaxed_in": "r²SCAN", "starting_structure": "a calculated one from the Alexandria database"}, "values": {"unscreened_plasma_energy_of_free_electrons_eV": 5.01, "least_unscreened_plasma_energy_over_polarisations_eV": 0.45, "polarisation_of_plasmon_and_onset": "across c", "lowest_plasmon_eV": 16.27, "interband_onset_eV": 1.14, "reflectance_percent": {"450 nm": 33, "550 nm": 47, "633 nm": 52, "650 nm": 53}, "permittivity_at_633_nm": {"ε1": -1.9, "ε2": 4.9}, "interband_ε2": {"0.5 eV": 0.04, "0.75 eV": 0.13, "1 eV": 0.21, "1.25 eV": 3.0, "1.5 eV": 8.5, "2 eV": 4.2, "3 eV": 2.1, "5 eV": 12}, "plasmonic_quality_−ε1/ε2_at_633_nm": 0.4, "colour_CIELAB": {"L*": 74, "a*": -1, "b*": 16, "C*": 16}, "sunlight_absorbed_by_an_opaque_piece_percent": 50, "daylight_through_a_10_nm_film_percent": 53, "width_of_hyperbolic_range_eV": 0.95, "absorption_of_a_small_sphere_in_water_um2_per_um3": {"400 to 700 nm": 30, "700 to 1350 nm": 6.3}, "mean_interband_ε2_from_800_to_2500_nm": 2.2}, "ground_state": {"method": "r²SCAN", "program": "dft", "energy_above_hull_meV_per_atom": 115, "magnetic_order": "none"}, "notes_on_the_results": {"notes": ["A reflectance is a flat surface's at normal incidence, and the colour is that of its mirror reflection in daylight. They and ε are means over polarisations. The film is free-standing, and the sunlight is AM1.5G. The sphere is far smaller than the wavelength, and a value for a range is a mean over photon energy.", "The crystal is so anisotropic that the film is calculated from the whole tensor of ε, and not from its mean. The film's value is the daylight that passes through flat grains which are much wider than the wavelength, averaged over all their orientations, for unpolarised light that falls face on. A single crystal 10 nm thick would pass 41 to 67%, depending on its orientation. A film whose grains are far smaller than its thickness would pass 53%, by Bruggeman's effective medium. We haven't tested either model of the grains against a measured film, and grains of a size between them can give a value outside both.", "The free electrons' plasma energy is 5.01 eV (6.1 across c and 0.5 along c). The plasmon is given for light polarised across c, where the crystal conducts best. That polarisation's ε₁ first rises through zero at 2.93 eV, but with an ε₂ of 2.6 that is too damped to count as a plasmon. With such a loss a zero counts only if its width is under a fifth of its energy, and this one's width is 0.84 eV. The lowest zero that is sharp, or has little loss, is the plasmon at 16.27 eV.", "Up to 8 eV, the mean ε₂ of the transitions between bands has local peaks of 9.5 at 1.6 eV and 14 at 4.8 eV. For light polarised across c, the ε₂ of the transitions between bands first reaches 1 at 1.14 eV. A clear window, in which it stays under 1 just above the plasmon, is looked for only where the plasmon lies under 5 eV.", "At 633 nm, by axis, ε is −7.7 + 7.2i across c and 9.5 + 0.17i along c. Depending on the polarisation, it reflects 66% across c and 26% along c, a contrast of 40 points.", "Between 0.5 and 5 eV, a small sphere of it in water absorbs with its most prominent peak at 2.60 eV, where its cross-section for each volume is 47 μm² per μm³ and ε is −2.2 + 3.4i for the polarisation that absorbs most. The sphere's plasmon needs ε₁ near −3.5 and a small ε₂.", "From 0.3 eV, the lowest energy that is looked at, to 1.25 eV the crystal is hyperbolic: ε₁ is negative for one polarisation and positive for another, and in both larger in size than ε₂. The loss matters least at 0.89 eV, where ε is −35 + 5.5i across c and 8.1 + 0.11i along c. Its upper end is set by the negative ε₁, and just beyond it ε is −6.3 + 6.8i across c. The next widest such range is from 1.89 to 2.13 eV."]}, "run_times": {"this_property": ["r²SCAN single point with independent-particle optics (4 atoms, 722 k-points, 361-point k-mesh for the optics, 46 bands, k·p interpolation between the k-points): 35 s on 4 vCPUs (AMD EPYC)."]}}